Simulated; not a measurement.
{"formula": "Na3Cd3ReO8", "space_group": "R-3m", "property": "spin–orbit splittings at the band edges", "method": {"name": "r²SCAN with spin–orbit coupling", "program": "dft", "known_error": "In our tests on 11 semiconductors with no atom heavier than tellurium, r²SCAN's split-off energies were typically 5% under the measured ones (in Carrier and Wei, arXiv:cond-mat/0403409), while its gaps are usually too narrow, and its spin splittings have had only one test against measurement (Sakano et al., arXiv:1205.3005)."}, "notes": ["The bands, and so the gap, were made self-consistent with spin–orbit coupling, with no atom moved.", "The crystal has an inversion, which with time reversal keeps every level twofold, so no band's spins are split.", "Coordinates of k are in the reciprocal axes of the conventional cell.", "The remaining notes are on the crystal's structure and ground state.", "The gap of an oxide of Zn, Cd, In or tetravalent Sn in r²SCAN is often half the real one."], "structure": {"cell": {"a": 6.673, "c": 16.005}, "sites": [["Na", "9d", 0.5, 0, 0.5], ["Cd", "9e", 0.5, 0, 0], ["Re", "3a", 0, 0, 0], ["O", "6c", 0, 0, 0.267], ["O", "18h", 0.1333, 0.8667, 0.0682]], "relaxed_in": "r²SCAN", "starting_structure": "a calculated one from the Alexandria database"}, "values": {"r²SCAN_gap_without_the_coupling_eV": 2.01, "r²SCAN_gap_with_the_coupling_eV": 1.96, "valence_top_at": "zone-boundary point k = (0.5, 0, 0.5)", "conduction_bottom_at": "zone-boundary point k = (0, 0.5, 1)", "valence_spin_splitting_meV": 0, "valence_spin_splitting_coefficient_α_eV_Å": 0, "conduction_spin_splitting_meV": 0, "conduction_spin_splitting_coefficient_α_eV_Å": 0}, "ground_state": {"method": "r²SCAN", "program": "dft", "energy_above_hull_meV_per_atom": 63, "magnetic_order": "none"}, "notes_on_the_results": {"notes": ["Without the coupling, neither edge is a threefold level that lies clear of the other bands, so no split-off energy is given."]}, "run_times": {"this_property": ["r²SCAN+SOC single point with band energies (15 atoms, 50 k-points, with a search for the band edges over many further k-points): 6 s on 16 vCPUs (AMD EPYC)."]}}